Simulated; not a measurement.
{"formula": "La6Au2CO", "space_group": "P2_1/c", "property": "orbital make-up of the electronic states", "method": {"name": "r²SCAN, with Löwdin's projections of the states", "program": "our DFT code", "known_error": "In our tests on 61 crystals, our DFT code and VASP agreed within 0.05 eV on a centre and 1 point on a share nine times in ten, but another choice of orbitals often changes a share by 10 to 60% of itself, and typically moves a centre by 0.1 eV, or by 0.3 for an early metal's d and 0.7 for a metal's p."}, "notes": ["Our DFT code projects the states on free atoms' orbitals, made orthogonal by Löwdin's method, and our own script averages over energy, so counts and shares are approximate.", "A shell's centre is the mean energy of the middle 80% of its filled states, over all its element's atoms, and its marks are the means around their 10% and 90% points. Its count includes its share of the bonds, so a formally empty shell has one too.", "What a shell has below the lowest energy that is counted, as in the 2s bands of N, O and F, is left out, so its count can be short.", "Energies are from the Fermi level, and states are counted down to −12 eV. A shell may have gaps between its marks, so its centre is a mean and needn't be a level. Weight in a distant band can pull a mark far out, and the centre too.", "Densities of states are of both spins, and are converged to about 5%, except beside narrow peaks and in dips. Those at the Fermi level are averaged over about 0.1 eV, so beside a steep edge they take in its tail.", "The rest of the states lies in shells that aren't named, such as most elements' outer s, or in no orbital, as between the atoms. Most metals' empty p shells aren't projected on, so their neighbours' counts and shares take in part of that weight.", "The d shell of La is wide enough to take in part of the neighbours' states, so its weight in the filled states and at the Fermi level can be too high.", "The f shell of La is empty in the free atom, so its count is mixed in from other states, and its weight in the filled states and at the Fermi level depends much on the projection.", "These states are calculated without spin–orbit coupling, which would split Au 5d."], "values": {"filled_shells": {"La 5d": {"electrons_per_atom": 2.0, "centre_eV": -1.82, "lower_mark_eV": -5.2, "upper_mark_eV": -0.2}, "La 4f": {"electrons_per_atom": 0.2, "centre_eV": -2.01, "lower_mark_eV": -5.1, "upper_mark_eV": -0.2}, "Au 5d": {"electrons_per_atom": 9.5, "centre_eV": -4.85, "lower_mark_eV": -5.0, "upper_mark_eV": -4.7}, "C 2p": {"electrons_per_atom": 3.1, "centre_eV": -1.81, "lower_mark_eV": -2.1, "upper_mark_eV": -1.1}, "O 2p": {"electrons_per_atom": 4.8, "centre_eV": -4.81, "lower_mark_eV": -5.1, "upper_mark_eV": -4.0}}, "states_at_the_fermi_level_per_eV_per_atom": 0.6, "mean_states_per_eV_per_atom_in_ranges_from_the_fermi_level": {"−1.5 to 0 eV": 0.66, "−0.3 to 0 eV": 0.8, "0 to 0.3 eV": 0.57, "0 to 1.5 eV": 0.97}, "shares_at_the_fermi_level_percent": {"La 5d": 71, "La 4f": 6, "Au 5d": 2, "C 2p": 2, "the rest": 19}, "states_at_the_fermi_level_per_eV_per_atom_of_its_element": {"La 5d": 0.71, "La 4f": 0.059, "Au 5d": 0.066, "C 2p": 0.098, "O 2p": 0.022}}, "structure": {"cell": {"a": 6.993, "b": 7.337, "c": 12.321, "beta": 124.17}, "sites": [["La", "4e", 0.1451, 0.0259, 0.2472], ["La", "4e", 0.249, 0.7081, 0.0491], ["La", "4e", 0.3472, 0.2061, 0.051], ["Au", "4e", 0.2851, 0.0654, 0.7525], ["C", "2a", 0, 0, 0], ["O", "2d", 0.5, 0, 0.5]], "relaxed_in": "r²SCAN", "starting_structure": "a calculated one from the Alexandria database"}, "ground_state": {"method": "r²SCAN", "program": "our DFT code", "energy_above_hull_meV_per_atom": 0, "magnetic_order": "none"}, "notes_on_the_results": {"notes": ["Within 1.5 eV of the Fermi level the density of states, per eV and atom and averaged over about 0.1 eV, is highest (1.58) at the upper end of that range. Within 1.5 eV of the Fermi level it is lowest (0.13) at the lower end of that range."]}, "run_times": {"this_property": ["Our DFT code, r²SCAN single point with density of states (20 atoms, 100 k-points, 630-point k-mesh for the density of states): 2.2 min on 16 vCPUs (AMD EPYC)."]}}